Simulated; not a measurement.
{"formula": "Ba2PaIrO6", "space_group": "Fm-3m", "property": "Mössbauer parameters", "of": {"nucleus": "193Ir"}, "method": {"name": "r²SCAN", "program": "dft", "known_error": "In our tests its isomer shifts missed 7 measured ones by 0.12 mm/s on average, of a range of 2.5, but none was in an alloy."}, "notes": ["The parameters are for atoms at rest. They are calculated with harder PAW data than usual. Velocities are for the γ ray of 73 keV.", "The isomer shift is against Ir metal, from the density at the nucleus by a straight line that is fitted to the measured shifts of 7 sites. So few sites make the known error itself unsure, and five of them are complex ions, which we calculated in salts of our own choice.", "The values leave out spin–orbit coupling.", "The remaining notes are on the crystal's structure and ground state.", "Few compounds of Pa have been made, so a missing competing phase is likelier than usual.", "Where empty 5f levels set the gap, that in r²SCAN can be far narrower than a hybrid functional's, and we haven't tested it against measurement.", "With spin–orbit coupling a gap in r²SCAN is usually too narrow, so it needn't be nearer the real one than the gap without."], "values": {"sites": {"Ir": {"isomer_shift_mm_per_s": -2.04, "quadrupole_splitting_mm_per_s": 0}}}, "structure": {"cell": {"a": 8.43}, "sites": [["Ba", "8c", 0.25, 0.25, 0.25], ["Pa", "4a", 0, 0, 0], ["Ir", "4b", 0.5, 0.5, 0.5], ["O", "24e", 0.2564, 0, 0]], "relaxed_in": "r²SCAN", "starting_structure": "a calculated one from the Alexandria database"}, "ground_state": {"method": "r²SCAN", "program": "dft", "energy_above_hull_meV_per_atom": 12, "magnetic_order": "none"}, "notes_on_the_results": {"notes": ["By Löwdin's projections, Ir's d orbitals hold 7.30 electrons. These counts move charge from anions to cations, so they compare only between sites with like neighbours, and to about 0.03 electron."]}, "run_times": {"this_property": ["r²SCAN single point with electric field gradients (10 atoms, 7×7×7 k-mesh, 800 eV cutoff): 19 s on 4 vCPUs (Intel Xeon).", "r²SCAN single point (10 atoms, 7×7×7 k-mesh): 14 s on 4 vCPUs (Intel Xeon).", "Together these used 2.2 vCPU-minutes."]}}